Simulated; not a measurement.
{"material": "amorphous In₂O₃", "defect": "interstitial B", "method": "These results are calculated by density functional theory, in the hybrid HSE06 unless a key names another functional. The film is modelled by 6 periodic cells, with no surface, which were chosen from 8 for a low energy and a wide gap. First the learned potential PET-MAD-S 1.6 quenched them from the melt at about 60 K/ps, with springs to keep hot anions from pairing. r²SCAN then aged each by keeping whichever of over 100 local disturbances lowered it, and r²SCAN+rVV10 relaxed it to zero stress. Plain r²SCAN then relaxed its atoms once more. Each site is a random hollow of a cell. The film only relaxes about the defect, and isn't melted or annealed with it, so an impurity that was there during growth may be bonded otherwise. The search can move the defect by a bond or more, and to another place at each charge. Our plane-wave PAW DFT code relaxed each charge at fixed volume and spin, first in r²SCAN (500 eV) from distorted starts and from the neighbouring charges' structures, and then in HSE06 (450 eV) from the best of those, at the k-point (¼, ¼, ¼), with Γ too for the band edges. Spin–orbit coupling and zero-point motion are left out. Charged cells have Kumagai and Oba's correction, and vertical levels that of Gake et al., both in our own code, with the film's dielectric constants from perturbation theory in r²SCAN, at Γ in one to three of its cells.", "known_error": "In our tests, mostly on vacancies, H and main-group guests in oxides and nitrides, a site's thermodynamic level in HSE06 moved by 0.05 eV in VASP at the same structures (root mean square), by 0.2 in a cell four times as large, and by 0.2 with 60% more starts, which moved a mean of six sites by 0.1. Most hardly moved, and a few by 1 eV or more. Those starts moved HSE06's vertical levels by 0.4 eV, and formation energies in both HSE06 and r²SCAN by 0.2, apart from two sites in Si₃N₄. Where we compared them, HSE06's gaps of such cells lay from about 1.5 eV under measured ones (SiO₂ and AlN) to about 1 over (Nb₂O₅), so whether a level near an edge is in a real film's gap isn't settled.", "check_against_measurements": "In HSE06, eleven vertical levels in amorphous oxides were 0.9 eV from measured absorption, photoemission and detrapping energies (root mean square), which misses our bar of 0.6, though an absorption also has the attraction that these leave out. The error in a change was 1.2 eV, against 2.1 for predicting none. HSE06's thermodynamic levels in two silicate glasses failed against redox potentials in melts: under 80% of pairs were in order, and changes were worse than predicting none. A melt compensates each charge and these cells don't, and the errors follow the defect's charge, by about 1 eV for each unit.", "definitions": "A level is the Fermi level at which two relaxed charges are equal in energy, whatever barrier lies between them. A vertical level keeps the atoms of its first charge, and has no attraction between electron and hole. Each method's edges are its own highest filled and lowest empty levels of the same cell with nothing added. They can be tail states, and they and the film's own traps can lie on the miscoordinated atoms that a fast quench leaves. U is the level at which a charge gains an electron less that at which it loses one. It is given only at sites where every carrier is on or beside the defect, and the spin on the B changes in both steps with no bond between anions made or broken, so its mean needn't be the difference of the mean levels. A carrier counts as spread if under about half of it lies in a sphere of 15 atoms' volume. So small a cell can't hold a shallow, hydrogen-like state. A state with no unpaired electron is spin-restricted. Each method has its own state of each charge, which is the lowest that it found, except that one with a spread carrier has to be 0.7 eV lower to count, and one with a carrier trapped elsewhere 0.5 eV. Charges that weren't tried can be lower, as the film itself can trap further carriers. A bond is any contact within 0.45 Å of the covalent radii's sum that no third atom bridges at over 80°. Formation energies have the Fermi level at the method's own valence edge, and exchange atoms with α-rhombohedral B. They leave out what the glass itself gained, where undoing the defect shows a gain. If the B held all the change, its formal valence would be the charge. An atom's spin or share is that in its Voronoi cell.", "charges_tried": ["+3", "+2", "+1"], "site": "5 of 6", "place_angstrom": [0.96, 3.23, 8.4], "the_host_cells_atoms_by_number_of_bonds_in_r2scan": {"In": {"4": 1, "5": 16, "6": 25}, "O": {"3": 18, "4": 45}}, "structure_before_relaxing_made_from_the_r2scan_host": {"lattice_angstrom": [[11.082, 0.088, -0.515], [0.084, 11.219, 0.023], [-0.516, 0.017, 11.372]], "positions_angstrom": {"In1": [3.21, 7.1, 1.6], "In2": [7.76, 7.06, 2.15], "In3": [7.23, 2.77, 7.62], "In4": [1.59, 1.68, 11.07], "In5": [4.67, 5.06, 7.81], "In6": [4.17, 2.0, 8.85], "In7": [0.44, 5.51, 0.31], "In8": [4.69, 6.57, 4.82], "In9": [-0.03, 9.4, 11.03], "In10": [6.62, 4.74, 10.38], "In11": [10.27, 2.87, 4.94], "In12": [2.03, 4.19, 6.14], "In13": [7.79, 0.8, 4.27], "In14": [5.88, 9.59, 2.87], "In15": [7.46, 8.31, 5.59], "In16": [10.37, 0.81, 7.76], "In17": [8.93, 3.39, 1.87], "In18": [9.41, 5.43, 7.63], "In19": [0.04, 0.72, 2.55], "In20": [10.26, 8.63, 7.57], "In21": [7.61, 4.67, 4.9], "In22": [3.17, 10.27, 1.17], "In23": [5.38, -0.2, 6.3], "In24": [1.41, 6.4, 8.99], "In25": [2.42, 9.97, 8.76], "In26": [5.77, 4.24, 2.2], "In27": [1.27, 4.18, 2.99], "In28": [5.88, 1.47, 0.74], "In29": [9.35, 2.78, 10.25], "In30": [10.54, 6.9, 4.77], "In31": [8.58, 10.85, 1.21], "In32": [5.67, 8.15, 8.27], "In33": [0.11, 8.11, 2.44], "In34": [7.49, 10.87, 8.99], "In35": [2.67, 9.39, 4.57], "In36": [10.71, 10.42, 4.84], "In37": [3.27, 1.39, 3.31], "In38": [5.89, 9.52, -0.27], "In39": [2.15, 0.8, 6.39], "In40": [2.9, 4.56, 11.06], "In41": [8.24, 7.45, 10.25], "In42": [4.92, 3.01, 5.35], "O43": [6.7, 10.21, 4.72], "O44": [1.82, 8.74, 1.4], "O45": [0.97, 8.45, 9.26], "O46": [10.6, 10.17, 0.95], "O47": [9.93, 4.34, 0.31], "O48": [9.5, 8.92, 5.66], "O49": [8.37, 2.82, 3.85], "O50": [9.68, 10.19, 8.94], "O51": [6.86, 9.66, 7.29], "O52": [3.96, 1.11, 5.29], "O53": [8.23, 4.2, 9.09], "O54": [4.55, 5.49, 1.16], "O55": [7.71, 6.32, 0.2], "O56": [0.66, 10.52, 7.33], "O57": [10.6, 7.63, -0.2], "O58": [1.55, 10.74, 10.7], "O59": [6.84, 0.37, 2.34], "O60": [4.86, 2.38, 2.39], "O61": [2.57, 0.8, 8.45], "O62": [7.72, 5.04, 2.74], "O63": [6.73, 0.17, 10.93], "O64": [2.75, 3.33, 4.2], "O65": [5.63, 3.45, 9.09], "O66": [1.21, 6.13, 2.27], "O67": [6.93, 8.95, 9.85], "O68": [3.42, 7.65, 3.67], "O69": [1.97, 0.9, 1.71], "O70": [6.42, 7.64, 3.71], "O71": [8.74, 7.32, 8.28], "O72": [9.57, 11.17, 3.2], "O73": [7.42, 9.04, 1.39], "O74": [0.33, 4.84, 4.98], "O75": [9.01, 3.77, 6.41], "O76": [10.92, 2.77, 2.84], "O77": [11.05, 2.01, 9.34], "O78": [1.33, 0.1, 4.44], "O79": [5.76, 7.34, 6.39], "O80": [4.69, 11.21, 0.14], "O81": [4.67, 8.66, 1.22], "O82": [0.08, 6.66, 7.31], "O83": [2.88, 4.98, 8.99], "O84": [5.43, 4.7, 4.19], "O85": [6.99, 3.3, 0.66], "O86": [9.53, 1.6, 0.71], "O87": [5.79, 12.0, 8.19], "O88": [5.74, 6.25, 9.14], "O89": [3.49, 2.55, 10.79], "O90": [9.59, 0.9, 5.74], "O91": [1.75, 3.68, 0.8], "O92": [9.65, 7.33, 2.91], "O93": [4.15, 9.03, 9.37], "O94": [0.89, 2.47, 6.62], "O95": [6.27, 4.3, 6.54], "O96": [0.7, 8.58, 4.52], "O97": [3.92, 10.51, 3.19], "O98": [3.43, 9.99, 6.46], "O99": [1.84, 6.4, 11.13], "O100": [6.57, 1.68, 5.75], "O101": [8.49, 1.46, 8.64], "O102": [3.35, 5.79, 6.27], "O103": [3.7, 3.16, 7.07], "O104": [-0.19, 5.17, 9.62], "O105": [8.58, 6.38, 5.56], "B106": [0.96, 3.23, 8.4]}}, "gap_in_hse06_ev": 2.21, "gap_in_r2scan_ev": 1.24, "levels": [{"charges": "+3/+2", "above_valence_edge_in_hse06_ev": null, "below_conduction_edge_in_hse06_ev": null, "notes_on_hse06": ["Here there is no value, as a carrier is spread over the cell at charge +2."]}, {"charges": "+2/+1", "above_valence_edge_in_hse06_ev": null, "below_conduction_edge_in_hse06_ev": null, "notes_on_hse06": ["Here there is no value, as a carrier is spread over the cell at charge +2 and +1."]}], "states_in_hse06": [{"charge": "+3", "unpaired_electrons": 0, "lowest_of_the_charges_tried_at_fermi_levels": "throughout the gap", "formation_energy_in_r2scan_ev": -8.78, "correction_included_in_hse06_ev": 1.13, "bonds_of_the_added_B": "O at 1.44, O at 1.44, O at 1.52, O at 1.53 Å", "other_minima": [{"uncorrected_energy_over_this_in_hse06_ev": 0.35, "unpaired_electrons": 0}], "unpaired_electrons_tried_in_either_method": [0], "starts": {"HSE06": 2, "r²SCAN": 11}, "largest_force_ev_per_angstrom": 0.017, "relaxed_positions_of_atoms_that_moved_over_0.15_angstrom": {"In1": [3.11, 6.87, 1.56], "In3": [7.37, 2.58, 7.38], "In4": [1.65, 1.48, 11.03], "In5": [4.85, 5.26, 7.71], "In6": [4.18, 2.16, 8.82], "In8": [4.93, 6.75, 4.48], "In12": [1.82, 4.19, 6.88], "In14": [5.98, 9.78, 2.75], "In16": [10.55, 1.2, 7.47], "In18": [9.25, 5.34, 7.68], "In20": [10.09, 8.55, 7.72], "In22": [3.19, 10.11, 1.27], "In24": [1.59, 6.56, 8.88], "In27": [1.37, 4.33, 3.49], "In29": [9.11, 2.62, 10.24], "In30": [10.5, 6.92, 4.93], "In32": [5.49, 8.27, 8.17], "In38": [5.71, 8.98, -0.2], "In40": [3.08, 4.36, 10.86], "In41": [8.21, 7.77, 10.29], "O44": [1.81, 8.57, 1.4], "O47": [9.77, 4.31, 0.18], "O50": [9.36, 9.71, 9.34], "O53": [7.87, 3.9, 9.05], "O54": [4.34, 5.22, 1.2], "O55": [7.59, 6.52, 0.14], "O59": [7.0, 0.42, 2.29], "O60": [4.97, 2.26, 2.42], "O63": [7.0, 0.56, 10.85], "O64": [2.88, 3.22, 4.2], "O65": [4.75, 4.1, 9.56], "O66": [1.26, 5.87, 2.18], "O67": [6.68, 9.08, 9.82], "O68": [3.19, 7.4, 3.77], "O70": [6.54, 7.79, 3.65], "O71": [8.68, 7.14, 8.41], "O74": [0.45, 4.85, 5.33], "O76": [11.01, 2.89, 2.85], "O77": [11.11, 2.31, 9.21], "O79": [5.63, 7.29, 6.32], "O80": [5.01, 10.79, 0.6], "O81": [4.61, 8.32, 1.37], "O82": [-0.08, 6.54, 7.52], "O83": [1.74, 3.95, 9.01], "O86": [9.71, 1.61, 0.75], "O87": [5.93, 12.34, 8.12], "O88": [5.87, 6.43, 9.03], "O89": [3.6, 2.17, 10.89], "O91": [1.61, 3.55, -0.1], "O92": [9.75, 7.15, 2.96], "O93": [3.92, 8.82, 9.4], "O94": [0.8, 2.32, 6.68], "O97": [3.93, 10.38, 3.27], "O99": [1.86, 6.18, 10.89], "O100": [6.56, 1.74, 5.57], "O101": [8.71, 1.3, 8.49], "O102": [2.89, 6.01, 7.38], "O103": [3.75, 3.38, 7.08], "O104": [-0.42, 4.65, 9.71], "B106": [0.6, 3.64, 9.83]}}, {"charge": "+2", "unpaired_electrons": 1, "carriers": "some spread over the cell", "bonds_of_the_added_B": "O at 1.44, O at 1.44, O at 1.52, O at 1.53 Å", "atoms_with_most_spin": [{"atom": "In8", "spin": 0.02, "from_the_added_atom_angstrom": 7.5, "bonds": "O at 1.99, O at 2.04, O at 2.07, O at 2.09 Å"}], "other_minima": [{"uncorrected_energy_over_this_in_hse06_ev": 0.33, "unpaired_electrons": 1}], "unpaired_electrons_tried_in_either_method": [1], "starts": {"HSE06": 3, "r²SCAN": 25}, "largest_force_ev_per_angstrom": 0.021, "relaxed_positions_of_atoms_that_moved_over_0.15_angstrom": {"In1": [3.11, 6.88, 1.57], "In3": [7.37, 2.58, 7.38], "In4": [1.64, 1.49, 11.02], "In5": [4.85, 5.27, 7.7], "In6": [4.18, 2.16, 8.82], "In8": [4.91, 6.75, 4.49], "In10": [6.57, 4.88, 10.39], "In12": [1.82, 4.2, 6.88], "In14": [5.97, 9.77, 2.76], "In16": [10.55, 1.2, 7.47], "In18": [9.25, 5.35, 7.68], "In20": [10.09, 8.55, 7.72], "In22": [3.18, 10.12, 1.27], "In24": [1.58, 6.57, 8.88], "In27": [1.36, 4.35, 3.5], "In29": [9.1, 2.62, 10.25], "In30": [10.5, 6.92, 4.93], "In32": [5.47, 8.28, 8.17], "In38": [5.7, 8.98, -0.2], "In40": [3.08, 4.37, 10.85], "In41": [8.2, 7.77, 10.29], "O44": [1.81, 8.58, 1.39], "O47": [9.77, 4.32, 0.17], "O50": [9.35, 9.72, 9.35], "O53": [7.87, 3.91, 9.05], "O54": [4.34, 5.23, 1.2], "O55": [7.58, 6.53, 0.14], "O59": [6.98, 0.42, 2.29], "O60": [4.96, 2.27, 2.41], "O63": [7.0, 0.57, 10.85], "O64": [2.88, 3.22, 4.2], "O65": [4.75, 4.11, 9.55], "O66": [1.25, 5.88, 2.18], "O67": [6.67, 9.09, 9.82], "O68": [3.18, 7.41, 3.77], "O70": [6.53, 7.78, 3.66], "O71": [8.67, 7.15, 8.41], "O74": [0.44, 4.85, 5.33], "O76": [11.01, 2.9, 2.85], "O77": [11.1, 2.33, 9.21], "O79": [5.62, 7.29, 6.32], "O80": [4.99, 10.8, 0.57], "O81": [4.61, 8.33, 1.39], "O82": [-0.08, 6.54, 7.52], "O83": [1.74, 3.95, 9.01], "O86": [9.7, 1.62, 0.75], "O87": [5.93, 12.34, 8.13], "O88": [5.87, 6.44, 9.04], "O89": [3.59, 2.19, 10.89], "O91": [1.61, 3.56, -0.1], "O92": [9.74, 7.15, 2.96], "O93": [3.91, 8.81, 9.41], "O94": [0.8, 2.32, 6.68], "O99": [1.86, 6.19, 10.89], "O100": [6.55, 1.74, 5.57], "O101": [8.7, 1.3, 8.49], "O102": [2.89, 6.01, 7.38], "O103": [3.75, 3.39, 7.08], "O104": [-0.42, 4.67, 9.7], "B106": [0.6, 3.65, 9.83]}}, {"charge": "+1", "unpaired_electrons": 0, "carriers": "some spread over the cell", "bonds_of_the_added_B": "O at 1.44, O at 1.44, O at 1.52, O at 1.53 Å", "other_minima": [{"uncorrected_energy_over_this_in_hse06_ev": 0.31, "unpaired_electrons": 0}], "unpaired_electrons_tried_in_either_method": [0, 2], "starts": {"HSE06": 2, "r²SCAN": 42}, "largest_force_ev_per_angstrom": 0.03, "relaxed_positions_of_atoms_that_moved_over_0.15_angstrom": {"In1": [3.11, 6.89, 1.57], "In3": [7.37, 2.59, 7.38], "In4": [1.65, 1.49, 11.01], "In5": [4.85, 5.29, 7.7], "In6": [4.18, 2.17, 8.82], "In8": [4.9, 6.74, 4.5], "In10": [6.57, 4.89, 10.39], "In12": [1.82, 4.21, 6.88], "In14": [5.97, 9.77, 2.77], "In16": [10.54, 1.2, 7.47], "In18": [9.25, 5.36, 7.67], "In20": [10.08, 8.56, 7.72], "In22": [3.17, 10.13, 1.27], "In24": [1.59, 6.59, 8.88], "In27": [1.36, 4.36, 3.5], "In29": [9.1, 2.63, 10.25], "In30": [10.5, 6.93, 4.93], "In32": [5.46, 8.29, 8.17], "In38": [5.7, 8.98, -0.2], "In40": [3.08, 4.38, 10.85], "In41": [8.19, 7.78, 10.29], "O44": [1.81, 8.58, 1.38], "O47": [9.77, 4.33, 0.17], "O50": [9.34, 9.72, 9.35], "O53": [7.88, 3.91, 9.05], "O54": [4.35, 5.24, 1.2], "O55": [7.58, 6.53, 0.14], "O63": [7.0, 0.57, 10.86], "O64": [2.88, 3.23, 4.21], "O65": [4.74, 4.13, 9.55], "O66": [1.25, 5.9, 2.18], "O67": [6.67, 9.09, 9.83], "O68": [3.18, 7.41, 3.77], "O70": [6.52, 7.78, 3.67], "O71": [8.67, 7.15, 8.41], "O74": [0.43, 4.86, 5.33], "O76": [11.01, 2.91, 2.84], "O77": [11.09, 2.34, 9.21], "O79": [5.61, 7.28, 6.33], "O80": [4.97, 10.81, 0.53], "O81": [4.61, 8.34, 1.4], "O82": [-0.08, 6.55, 7.52], "O83": [1.74, 3.95, 9.01], "O86": [9.7, 1.62, 0.76], "O87": [5.93, 12.34, 8.13], "O88": [5.87, 6.45, 9.04], "O89": [3.59, 2.21, 10.89], "O91": [1.61, 3.58, -0.1], "O92": [9.74, 7.16, 2.97], "O93": [3.89, 8.8, 9.41], "O94": [0.8, 2.33, 6.68], "O99": [1.87, 6.2, 10.89], "O100": [6.55, 1.73, 5.57], "O101": [8.7, 1.3, 8.5], "O102": [2.89, 6.02, 7.38], "O103": [3.74, 3.39, 7.08], "O104": [-0.42, 4.68, 9.7], "B106": [0.59, 3.66, 9.83]}}]}